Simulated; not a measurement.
{"fragment": "CH3NC(CH3)NCH2", "formula": "C4H8N2", "face": "Rh(111)", "about": "Part of a network of reactions for the thermal atomic layer deposition of Rh on itself. The slab was cut from the crystal at rev-vdW-DF2's lattice (a = 3.811 Å), and is 6.6 Å thick, with its lowest 50% of atoms held. In rev-vdW-DF2's tests of this slab with Cl, CO and an adatom, a finer k-mesh than the energies' moved an energy of adsorption by up to 0.01 eV (0.6%), a wider cell (where the site was the same) by 0.04 eV (2.1%), and more held layers by 0.06 eV (3.0%), where the percentages are of those energies' mean size. The clean slab has no moment in rev-vdW-DF2, but r²SCAN+rVV10 has a magnetic state that is 3 meV an atom lower, which isn't used.", "method": "Plane-wave PAW DFT. rev-vdW-DF2 made the structures and vibrations, from starts that learned potentials proposed, and r²SCAN+rVV10, optB88-vdW and RPBE are single points on those structures. optB88-vdW is close kin to rev-vdW-DF2, so their agreement shows little, and RPBE has no dispersion, so it binds large fragments too weakly. A star marks what is adsorbed. Each fragment is alone in its cell on a clean face, where a film that grows is crowded and rough. Energies are electronic, with no zero-point energy unless they say so. The slab is Rh64, with its lowest 32 atoms held, in a cell of 1.01 nm² by 25 Å, with a dipole correction. Its k-mesh is 2×2 shifted for structures and 3×3 shifted for energies, which are extrapolated from a Gaussian smearing of 0.2 eV. Each energy had a search for lower electronic states. rev-vdW-DF2's also tested for a magnet, and the other methods have spin only where it found one. Free molecules and solids were relaxed in rev-vdW-DF2 too, in cells and meshes of their own, and each method has one cutoff for them and the slab. Atoms count as bonded within 1.22 times the sum of their covalent radii plus 0.1 Å, and hollows of different stacking aren't told apart. Wavenumbers are with the slab held still, so by the reduced mass the stretch of a bond to one of its atoms is too low, by up to about half where that atom is much the lighter.", "search": "The learned potential PET-MAD relaxed 64 starts, which were made by docking it at random sites. It then tried 32 changes to the lowest. Another learned potential relaxed 96 more starts. DFT relaxed 3 of the proposed structures.", "known_errors": ["Against 9 binding energies of H, O and small molecules on Ru, Rh and Ir, derived from measurements, the mean absolute error was 0.33 eV (29% of the mean size) in rev-vdW-DF2, 0.49 (43%) in r²SCAN+rVV10, 0.33 (29%) in optB88-vdW and 0.29 (25%) in RPBE. In rev-vdW-DF2, all of them were too strong. RPBE's error is mostly that of NH₃ and two alkanes, which it binds too weakly or not at all. In rev-vdW-DF2, 7 differences between them of over 0.2 eV (0.61 on average) were 25% off, and 100% had the right sign. So rev-vdW-DF2 missed our pass mark (0.2 eV and 25%, with differences under 50% off and 85% right in sign). Trends between faces are barely tested. No measured case had a halogen, a precursor or a large ligand, or was on Mo or a compound.", "A random 75 early fragments were searched again, about three times as hard and from another seed. In rev-vdW-DF2 that found a state over 0.1 eV lower (3% of a mean formation energy) in 6 of them, by at most 0.8 eV. The larger ones among them had had about 50 to 65 starts on PET-MAD, where later ones have 112."], "adsorption_energy_eV": {"reaction": "CH3NC(CH3)NCH2(g) → CH3NC(CH3)NCH2*", "rev-vdW-DF2": -3.04, "r²SCAN+rVV10": -3.44, "optB88-vdW": -3.0, "RPBE": -1.38, "range": "2.06 eV, 76% of their mean size (0.44 eV without RPBE)", "signs": "agree"}, "formation_energy_eV": {"reaction": "4 CH4(g) + 2 NH3(g) → CH3NC(CH3)NCH2* + 7 H2(g)", "rev-vdW-DF2": 3.1, "r²SCAN+rVV10": 3.48, "optB88-vdW": 3.03, "RPBE": 5.41, "range": "2.38 eV, 63% of their mean size (0.45 eV without RPBE)", "signs": "agree"}, "desorption": {"about": "Whole, by detailed balance with an ideal gas, assuming that every collision sticks with no barrier, on 15 sites a nm². It may react sooner. The adsorbate's atoms vibrate harmonically on a rigid slab, with imaginary modes and those under 50 cm⁻¹ raised to that, which understates the entropy of what is loosely bound.", "°C": [200, 300, 400], "rev-vdW-DF2_zero_point_change_on_adsorbing_eV": 0.05, "free_energy_of_adsorption_at_10_Pa_eV": {"rev-vdW-DF2": [-1.56, -1.27, -0.97], "r²SCAN+rVV10": [-1.97, -1.67, -1.37], "optB88-vdW": [-1.52, -1.22, -0.93], "RPBE": [0.1, 0.4, 0.69]}, "log10_rate_constant_per_s": {"rev-vdW-DF2": [-12.7, -7.2, -3.4], "r²SCAN+rVV10": [-17.0, -10.8, -6.4], "optB88-vdW": [-12.2, -6.8, -3.1], "RPBE": [5.0, 7.4, 9.1], "range": [22.0, 18.2, 15.5], "range_without_RPBE": [4.8, 4.0, 3.3]}}, "in_rev-vdW-DF2": {"bonded": "C to 1 Rh; N to 2 Rh; N to 1 Rh", "bonds_to_the_slab_Å": {"C1–Rh(s)": [2.08], "N4–Rh(s)": [2.12, 2.12], "N10–Rh(s)": [2.05]}, "own_bonds_Å": {"C1–N4": 1.45, "N4–C5": 1.38, "C5–C6": 1.5, "C5–N10": 1.31, "N10–C11": 1.45}, "bader_charge_e": -0.32, "bader_charges_e": {"C1": 0.21, "N4": -1.02, "C5": 1.0, "C6": 0.02, "N10": -1.08, "C11": 0.33}, "work_function_eV": {"clean": 5.43, "with_it": 3.99}, "d_band_centre_of_the_bonded_atoms_when_clean_eV": -1.77, "largest_move_of_a_slab_atom_Å": 0.12, "wavenumbers_cm-1": "46 52 105 118 142 175 236 246 292 322 361 498 522 541 632 668 803 929 1002 1004 1046 1081 1111 1116 1143 1272 1349 1377 1399 1407 1415 1438 1442 1532 2905 2906 2951 2957 2978 3010 3013 3066", "poses_and_their_eV_above_it_on_the_structures_mesh": [["C to 1 Rh; N to 2 Rh; N to 1 Rh", 0.0], ["C to 1 Rh (×2); N to 2 Rh (×2)", 0.3]], "structure_Å": "C1 0.00 0.00 2.02; H2 -0.92 -0.32 2.54; H3 0.91 -0.32 2.54; N4 0.00 1.41 1.68; C5 0.01 2.44 2.61; C6 0.04 2.12 4.07; H7 -0.87 2.50 4.57; H8 0.08 1.03 4.23; H9 0.91 2.58 4.56; N10 0.00 3.67 2.14; C11 0.01 4.83 3.01; H12 -0.05 4.57 4.08; H13 -0.85 5.48 2.75; H14 0.92 5.42 2.83; Rh(s) 0.01 -0.79 0.09; Rh(s) 1.36 1.59 0.05; Rh(s) -1.34 1.59 0.05; Rh(s) 0.01 3.94 0.11"}, "run_times": ["a search for a fragment's poses with the learned potential PET-MAD (78 atoms): 223 s on 16 vCPUs (AMD EPYC).", "relaxations with a learned potential, and not DFT (78 atoms): 16 s on one shared H100.", "rev-vdW-DF2 relaxation of a slab, 4 runs (64 to 78 atoms): 27 to 212 s each on 16 vCPUs (AMD EPYC).", "rev-vdW-DF2 single point on a slab, with a search for lower electronic states, 3 runs (64 to 78 atoms): 18 to 287 s each on 16 vCPUs (AMD EPYC).", "r²SCAN+rVV10 single point on a slab, with a search for lower electronic states, 2 runs (64 to 78 atoms): 101 to 141 s each on 16 vCPUs (AMD EPYC).", "optB88-vdW single point on a slab, with a search for lower electronic states, 2 runs (64 to 78 atoms): 40 to 47 s each on 16 vCPUs (AMD EPYC).", "RPBE single point on a slab, with a search for lower electronic states, 2 runs (64 to 78 atoms): 29 to 43 s each on 16 vCPUs (AMD EPYC).", "rev-vdW-DF2 force constants of an adsorbate by finite differences in the DFT code, 3 runs (78 atoms): 328 to 445 s each on 16 vCPUs (AMD EPYC)."]}